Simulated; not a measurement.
{"material": "amorphous P₀.₆Ti₀.₄O₂.₃ on 4H-SiC", "family": "amorphous insulators on GaN and silicon carbide", "design": {"channel": "4H-SiC", "host": "P", "guest": "Ti", "share": 0.4, "nitrogen": 0}, "what": "one periodic stack of amorphous P₀.₆Ti₀.₄O₂.₃ and 4H-SiC(0001), with two interfaces", "formula": "Ti12C120H24O81P18Si120", "method": "Quenched from the melt with the learned potential PET-MAD, and partly relaxed in r²SCAN with the channel's inner planes held. The barriers use this stack's line-up, HSE06 edges for the channel, and dielectric-dependent PBE0 edges for the vibrating glass. The channel is two mirrored halves, whose backs are capped with hydrogen and face each other across a gap.", "check_against_measurements": {"summary": "Barriers for holes were compared with 18 photoemission values from three groups, mostly of simple oxides on GaN. A change of insulator within one group's values was 0.63 eV off, against 1.03 eV for predicting no change, but among the metal oxides alone it was hardly better than predicting no change. Barriers for electrons failed the same check (1.6 eV off, no better than no change), and oxynitrides, the interface's own dipole and the other properties are unchecked.", "properties": {"barrier for holes": {"bar": "missed, with an error in a change of 0.63 eV, where 0.5 was allowed and predicting no change gives 1.03", "least_change_taken_as_resolved": "0.65 eV"}}, "failed": {"barrier for electrons": "an error in a change of 1.63 eV, against a bar of 0.50 and 1.60 for predicting no change"}}, "caveats": ["The hybrid's gaps of these glasses can miss those of real films by about 2 eV either way. Silica's is 9.9 eV against a measured 8.9 (Afanas'ev and Stesmans, 2000), and MgO's barriers on GaN are 2.3 eV for holes and 0.1 for electrons, against a measured 1.2 and 2.8 (Supardan and colleagues, 2019)."], "caution": "Some of these results are doubtful; see the notes after them.", "quench_ps": 13.8, "barriers_ev": {"electrons": 0.195, "holes": 2.977}, "r2scan_gap_at_one_k_point_ev": 0.975, "largest_force_left_ev_angstrom": 0.12, "structure_from_learned_potential": {"lattice_angstrom": [[9.228, 5.328, 0.0], [-9.228, 5.328, 0.0], [0.0, 0.0, 47.996]], "sites_fractional": [["Si", 0.9923, 0.5047, 0.571], ["Si", 0.1667, 0.8375, 0.5673], ["Si", 0.0028, 0.0069, 0.573], ["Si", 0.1622, 0.3409, 0.5717], ["Si", 0.3348, 0.6683, 0.5711], ["Si", 0.3332, 0.1659, 0.5696], ["Si", 0.4976, 0.5066, 0.5727], ["Si", 0.6638, 0.8351, 0.5716], ["Si", 0.4942, 0.998, 0.5688], ["Si", 0.6606, 0.3297, 0.5714], ["Si", 0.8317, 0.6695, 0.5692], ["Si", 0.8341, 0.1748, 0.5711], ["C", 0.1646, 0.6672, 0.5584], ["C", 0.3322, 0.0022, 0.5549], ["C", 0.1668, 0.1717, 0.5591], ["C", 0.3318, 0.5018, 0.5578], ["C", 0.499, 0.8348, 0.5572], ["C", 0.4975, 0.3371, 0.559], ["C", 0.6655, 0.6695, 0.558], ["C", 0.834, 0.0038, 0.5597], ["C", 0.6629, 0.1653, 0.5577], ["C", 0.827, 0.4997, 0.5574], ["C", 0.9989, 0.8384, 0.5576], ["C", 0.9974, 0.3405, 0.5572], ["Si", 0.1663, 0.6657, 0.5186], ["Si", 0.3335, 0.0005, 0.517], ["Si", 0.1664, 0.1676, 0.5191], ["Si", 0.3331, 0.5, 0.5188], ["Si", 0.5, 0.8334, 0.5183], ["Si", 0.4995, 0.3345, 0.519], ["Si", 0.666, 0.6669, 0.5187], ["Si", 0.8337, 0.0006, 0.5194], ["Si", 0.6661, 0.1663, 0.5185], ["Si", 0.8319, 0.4992, 0.5183], ["Si", 0.9995, 0.835, 0.5182], ["Si", 0.9997, 0.3352, 0.5185], ["C", 0.1667, 0.5, 0.5055], ["C", 0.3333, 0.8333, 0.5055], ["C", 0.1667, 1.0, 0.5055], ["C", 0.3333, 0.3333, 0.5055], ["C", 0.5, 0.6667, 0.5055], ["C", 0.5, 0.1667, 0.5055], ["C", 0.6667, 0.5, 0.5055], ["C", 0.8333, 0.8333, 0.5055], ["C", 0.6667, 1.0, 0.5055], ["C", 0.8333, 0.3333, 0.5055], ["C", 0.0, 0.6667, 0.5055], ["C", 0.0, 0.1667, 0.5055], ["Si", 0.1667, 0.5, 0.466], ["Si", 0.3333, 0.8333, 0.466], ["Si", 0.1667, 1.0, 0.466], ["Si", 0.3333, 0.3333, 0.466], ["Si", 0.5, 0.6667, 0.466], ["Si", 0.5, 0.1667, 0.466], ["Si", 0.6667, 0.5, 0.466], ["Si", 0.8333, 0.8333, 0.466], ["Si", 0.6667, 1.0, 0.466], ["Si", 0.8333, 0.3333, 0.466], ["Si", 0.0, 0.6667, 0.466], ["Si", 0.0, 0.1667, 0.466], ["C", 0.1667, 0.6667, 0.4529], ["C", 0.3333, 0.0, 0.4529], ["C", 0.1667, 0.1667, 0.4529], ["C", 0.3333, 0.5, 0.4529], ["C", 0.5, 0.8333, 0.4529], ["C", 0.5, 0.3333, 0.4529], ["C", 0.6667, 0.6667, 0.4529], ["C", 0.8333, 0.0, 0.4529], ["C", 0.6667, 0.1667, 0.4529], ["C", 0.8333, 0.5, 0.4529], ["C", 0.0, 0.8333, 0.4529], ["C", 0.0, 0.3333, 0.4529], ["Si", 0.1667, 0.6667, 0.4136], ["Si", 0.3333, 0.0, 0.4136], ["Si", 0.1667, 0.1667, 0.4136], ["Si", 0.3333, 0.5, 0.4136], ["Si", 0.5, 0.8333, 0.4136], ["Si", 0.5, 0.3333, 0.4136], ["Si", 0.6667, 0.6667, 0.4136], ["Si", 0.8333, 0.0, 0.4136], ["Si", 0.6667, 0.1667, 0.4136], ["Si", 0.8333, 0.5, 0.4136], ["Si", 0.0, 0.8333, 0.4136], ["Si", 0.0, 0.3333, 0.4136], ["C", 1.0, 0.5, 0.4006], ["C", 0.1667, 0.8333, 0.4006], ["C", 0.0, 0.0, 0.4006], ["C", 0.1667, 0.3333, 0.4006], ["C", 0.3333, 0.6667, 0.4006], ["C", 0.3333, 0.1667, 0.4006], ["C", 0.5, 0.5, 0.4006], ["C", 0.6667, 0.8333, 0.4006], ["C", 0.5, 1.0, 0.4006], ["C", 0.6667, 0.3333, 0.4006], ["C", 0.8333, 0.6667, 0.4006], ["C", 0.8333, 0.1667, 0.4006], ["Si", 1.0, 0.5, 0.3611], ["Si", 0.1667, 0.8333, 0.3611], ["Si", 0.0, 0.0, 0.3611], ["Si", 0.1667, 0.3333, 0.3611], ["Si", 0.3333, 0.6667, 0.3611], ["Si", 0.3333, 0.1667, 0.3611], ["Si", 0.5, 0.5, 0.3611], ["Si", 0.6667, 0.8333, 0.3611], ["Si", 0.5, 1.0, 0.3611], ["Si", 0.6667, 0.3333, 0.3611], ["Si", 0.8333, 0.6667, 0.3611], ["Si", 0.8333, 0.1667, 0.3611], ["C", 0.1667, 0.6667, 0.348], ["C", 0.3333, 0.0, 0.348], ["C", 0.1667, 0.1667, 0.348], ["C", 0.3333, 0.5, 0.348], ["C", 0.5, 0.8333, 0.348], ["C", 0.5, 0.3333, 0.348], ["C", 0.6667, 0.6667, 0.348], ["C", 0.8333, 0.0, 0.348], ["C", 0.6667, 0.1667, 0.348], ["C", 0.8333, 0.5, 0.348], ["C", 0.0, 0.8333, 0.348], ["C", 0.0, 0.3333, 0.348], ["H", 0.1667, 0.6667, 0.3257], ["H", 0.3333, 0.0, 0.3257], ["H", 0.1667, 0.1667, 0.3257], ["H", 0.3333, 0.5, 0.3257], ["H", 0.5, 0.8333, 0.3257], ["H", 0.5, 0.3333, 0.3257], ["H", 0.6667, 0.6667, 0.3257], ["H", 0.8333, 0.0, 0.3257], ["H", 0.6667, 0.1667, 0.3257], ["H", 0.8333, 0.5, 0.3257], ["H", 0.0, 0.8333, 0.3257], ["H", 0.0, 0.3333, 0.3257], ["Si", 0.0022, 0.5043, 0.0002], ["Si", 0.1708, 0.8379, 0.9985], ["Si", 0.9972, 0.0026, 0.9988], ["Si", 0.1627, 0.3325, 0.9979], ["Si", 0.3491, 0.6793, 0.9962], ["Si", 0.33, 0.1612, 0.9986], ["Si", 0.5005, 0.498, 0.002], ["Si", 0.6736, 0.8349, 0.0022], ["Si", 0.4975, 0.0044, 0.9993], ["Si", 0.6657, 0.3335, 0.0026], ["Si", 0.8286, 0.6631, 0.0017], ["Si", 0.8324, 0.1666, 0.001], ["C", 0.1741, 0.6703, 0.0107], ["C", 0.332, 0.0, 0.014], ["C", 0.1662, 0.1683, 0.0119], ["C", 0.3335, 0.503, 0.0102], ["C", 0.5056, 0.8397, 0.0125], ["C", 0.4967, 0.3301, 0.0138], ["C", 0.6647, 0.6636, 0.0151], ["C", 0.8356, 0.0036, 0.0145], ["C", 0.6662, 0.1677, 0.013], ["C", 0.8348, 0.5005, 0.0142], ["C", 0.9983, 0.8327, 0.0113], ["C", 0.0001, 0.3361, 0.0128], ["Si", 0.1692, 0.6678, 0.0514], ["Si", 0.3329, 1.0, 0.0525], ["Si", 0.1665, 0.1669, 0.0516], ["Si", 0.3328, 0.5009, 0.0515], ["Si", 0.5001, 0.8343, 0.0521], ["Si", 0.4987, 0.332, 0.0529], ["Si", 0.6664, 0.666, 0.0535], ["Si", 0.8342, 0.001, 0.053], ["Si", 0.6661, 0.1663, 0.0526], ["Si", 0.8338, 0.5001, 0.0531], ["Si", 0.0001, 0.8337, 0.0518], ["Si", 0.0002, 0.3338, 0.0522], ["C", 0.1667, 0.5, 0.0655], ["C", 0.3333, 0.8333, 0.0655], ["C", 0.1667, 1.0, 0.0655], ["C", 0.3333, 0.3333, 0.0655], ["C", 0.5, 0.6667, 0.0655], ["C", 0.5, 0.1667, 0.0655], ["C", 0.6667, 0.5, 0.0655], ["C", 0.8333, 0.8333, 0.0655], ["C", 0.6667, 1.0, 0.0655], ["C", 0.8333, 0.3333, 0.0655], ["C", 0.0, 0.6667, 0.0655], ["C", 0.0, 0.1667, 0.0655], ["Si", 0.1667, 0.5, 0.1049], ["Si", 0.3333, 0.8333, 0.1049], ["Si", 0.1667, 1.0, 0.1049], ["Si", 0.3333, 0.3333, 0.1049], ["Si", 0.5, 0.6667, 0.1049], ["Si", 0.5, 0.1667, 0.1049], ["Si", 0.6667, 0.5, 0.1049], ["Si", 0.8333, 0.8333, 0.1049], ["Si", 0.6667, 1.0, 0.1049], ["Si", 0.8333, 0.3333, 0.1049], ["Si", 0.0, 0.6667, 0.1049], ["Si", 0.0, 0.1667, 0.1049], ["C", 0.1667, 0.6667, 0.1181], ["C", 0.3333, 0.0, 0.1181], ["C", 0.1667, 0.1667, 0.1181], ["C", 0.3333, 0.5, 0.1181], ["C", 0.5, 0.8333, 0.1181], ["C", 0.5, 0.3333, 0.1181], ["C", 0.6667, 0.6667, 0.1181], ["C", 0.8333, 0.0, 0.1181], ["C", 0.6667, 0.1667, 0.1181], ["C", 0.8333, 0.5, 0.1181], ["C", 0.0, 0.8333, 0.1181], ["C", 0.0, 0.3333, 0.1181], ["Si", 0.1667, 0.6667, 0.1574], ["Si", 0.3333, 0.0, 0.1574], ["Si", 0.1667, 0.1667, 0.1574], ["Si", 0.3333, 0.5, 0.1574], ["Si", 0.5, 0.8333, 0.1574], ["Si", 0.5, 0.3333, 0.1574], ["Si", 0.6667, 0.6667, 0.1574], ["Si", 0.8333, 0.0, 0.1574], ["Si", 0.6667, 0.1667, 0.1574], ["Si", 0.8333, 0.5, 0.1574], ["Si", 0.0, 0.8333, 0.1574], ["Si", 0.0, 0.3333, 0.1574], ["C", 1.0, 0.5, 0.1704], ["C", 0.1667, 0.8333, 0.1704], ["C", 0.0, 0.0, 0.1704], ["C", 0.1667, 0.3333, 0.1704], ["C", 0.3333, 0.6667, 0.1704], ["C", 0.3333, 0.1667, 0.1704], ["C", 0.5, 0.5, 0.1704], ["C", 0.6667, 0.8333, 0.1704], ["C", 0.5, 1.0, 0.1704], ["C", 0.6667, 0.3333, 0.1704], ["C", 0.8333, 0.6667, 0.1704], ["C", 0.8333, 0.1667, 0.1704], ["Si", 1.0, 0.5, 0.2098], ["Si", 0.1667, 0.8333, 0.2098], ["Si", 0.0, 0.0, 0.2098], ["Si", 0.1667, 0.3333, 0.2098], ["Si", 0.3333, 0.6667, 0.2098], ["Si", 0.3333, 0.1667, 0.2098], ["Si", 0.5, 0.5, 0.2098], ["Si", 0.6667, 0.8333, 0.2098], ["Si", 0.5, 1.0, 0.2098], ["Si", 0.6667, 0.3333, 0.2098], ["Si", 0.8333, 0.6667, 0.2098], ["Si", 0.8333, 0.1667, 0.2098], ["C", 0.1667, 0.6667, 0.223], ["C", 0.3333, 0.0, 0.223], ["C", 0.1667, 0.1667, 0.223], ["C", 0.3333, 0.5, 0.223], ["C", 0.5, 0.8333, 0.223], ["C", 0.5, 0.3333, 0.223], ["C", 0.6667, 0.6667, 0.223], ["C", 0.8333, 0.0, 0.223], ["C", 0.6667, 0.1667, 0.223], ["C", 0.8333, 0.5, 0.223], ["C", 0.0, 0.8333, 0.223], ["C", 0.0, 0.3333, 0.223], ["H", 0.1667, 0.6667, 0.2453], ["H", 0.3333, 0.0, 0.2453], ["H", 0.1667, 0.1667, 0.2453], ["H", 0.3333, 0.5, 0.2453], ["H", 0.5, 0.8333, 0.2453], ["H", 0.5, 0.3333, 0.2453], ["H", 0.6667, 0.6667, 0.2453], ["H", 0.8333, 0.0, 0.2453], ["H", 0.6667, 0.1667, 0.2453], ["H", 0.8333, 0.5, 0.2453], ["H", 0.0, 0.8333, 0.2453], ["H", 0.0, 0.3333, 0.2453], ["O", 0.3828, 0.859, 0.9223], ["Ti", 0.9745, 0.2448, 0.9411], ["O", 0.849, 0.2069, 0.6039], ["O", 0.3922, 0.4162, 0.8947], ["O", 0.1224, 0.4877, 0.6503], ["O", 0.7736, 0.3885, 0.7366], ["O", 0.6621, 0.3533, 0.9678], ["O", 0.2349, 0.5234, 0.6957], ["O", 0.2243, 0.1939, 0.641], ["O", 0.5106, 0.3847, 0.7598], ["O", 0.3503, 0.3285, 0.8032], ["Ti", 0.7359, 0.5871, 0.8628], ["O", 0.7381, 0.7507, 0.6907], ["O", 0.778, 0.714, 0.7414], ["O", 0.1843, 0.8573, 0.6015], ["Ti", 0.9897, 0.3091, 0.6313], ["O", 0.9687, 0.5214, 0.606], ["O", 0.4953, 0.6506, 0.7103], ["O", 0.4991, 0.533, 0.6062], ["P", 0.5843, 0.603, 0.691], ["O", 0.1339, 0.8866, 0.9115], ["O", 0.2962, 0.4414, 0.7366], ["O", 0.1653, 0.7038, 0.682], ["P", 0.9807, 0.7695, 0.909], ["O", 0.3529, 0.2487, 0.7045], ["O", 0.3231, 0.6956, 0.7387], ["P", 0.8422, 0.8118, 0.7164], ["P", 0.6211, 0.9866, 0.6665], ["O", 0.626, 0.856, 0.6574], ["O", 0.5233, 0.4925, 0.9673], ["Ti", 0.4981, 0.6825, 0.6279], ["O", 0.6352, 0.3383, 0.8115], ["P", 0.8614, 0.0997, 0.7124], ["Ti", 0.4431, 0.1201, 0.695], ["O", 0.1761, 0.5955, 0.9273], ["P", 0.024, 0.5333, 0.9341], ["O", 0.1868, 0.8508, 0.965], ["O", 0.3014, 0.9645, 0.6459], ["O", 0.4209, 0.1536, 0.9136], ["P", 0.7405, 0.5115, 0.8118], ["O", 0.4023, 0.7122, 0.9626], ["Ti", 0.1214, 0.8552, 0.6732], ["O", 0.9301, 0.3754, 0.9232], ["Ti", 0.687, 0.5055, 0.7458], ["O", 0.3675, 0.698, 0.6565], ["O", 0.0226, 0.1917, 0.7103], ["Ti", 0.5035, 0.3306, 0.901], ["O", 0.7801, 0.5503, 0.7812], ["O", 0.6443, 0.8209, 0.6052], ["O", 0.9181, 0.7161, 0.8795], ["P", 0.6977, 0.2272, 0.743], ["O", 0.8497, 0.6755, 0.6034], ["O", 0.6553, 0.5768, 0.825], ["O", 0.7769, 0.0772, 0.686], ["O", 0.4549, 0.9792, 0.6032], ["P", 0.3788, 0.2691, 0.7785], ["P", 0.0721, 0.0823, 0.6381], ["O", 0.6375, 0.4004, 0.8725], ["O", 0.2515, 0.1831, 0.7579], ["P", 0.9034, 0.6022, 0.6249], ["O", 0.4841, 0.015, 0.9659], ["O", 0.3641, 0.6025, 0.8645], ["O", 0.8569, 0.3244, 0.6539], ["O", 0.9688, 0.14, 0.6462], ["O", 0.1384, 0.326, 0.964], ["O", 0.9178, 0.0963, 0.9188], ["P", 0.3328, 0.5864, 0.7226], ["O", 0.3391, 0.1284, 0.6033], ["O", 0.3542, 0.6745, 0.6046], ["O", 0.5095, 0.9782, 0.6873], ["P", 0.6577, 0.4872, 0.9563], ["O", 0.021, 0.7121, 0.6427], ["O", 0.8681, 0.8028, 0.9225], ["O", 0.5523, 0.1491, 0.7295], ["O", 0.6126, 0.6415, 0.8795], ["P", 0.3213, 0.9843, 0.6152], ["O", 0.8601, 0.5474, 0.8323], ["O", 0.4386, 0.6442, 0.9159], ["O", 0.7032, 0.821, 0.9701], ["P", 0.5729, 0.1813, 0.8005], ["O", 0.8291, 0.9507, 0.7255], ["P", 0.2201, 0.6091, 0.6692], ["O", 0.3267, 0.1427, 0.9652], ["O", 0.9801, 0.0069, 0.9653], ["O", 0.6242, 0.8865, 0.9288], ["O", 0.6156, 0.5004, 0.708], ["O", 0.8029, 0.1675, 0.7347], ["Ti", 0.8188, 0.925, 0.9402], ["O", 0.1394, 0.3508, 0.6045], ["O", 0.6472, 0.4742, 0.9253], ["O", 0.9488, 0.6202, 0.9237], ["Ti", 0.6867, 0.2903, 0.6417], ["O", 0.5306, 0.5655, 0.6621], ["O", 0.6485, 0.3076, 0.6045], ["Ti", 0.3326, 0.9942, 0.9416], ["O", 0.6854, 0.2012, 0.775], ["O", 0.0274, 0.9474, 0.6567], ["P", 0.4452, 0.5792, 0.8861], ["O", 0.5583, 0.0711, 0.8196], ["O", 0.4317, 0.1523, 0.7842], ["P", 0.4619, 0.7828, 0.9325], ["O", 0.7943, 0.6238, 0.9672], ["O", 0.0183, 0.0133, 0.6072], ["O", 0.9864, 0.5116, 0.9663], ["O", 0.8298, 0.1621, 0.9669], ["O", 0.5457, 0.2442, 0.6688], ["O", 0.6368, 0.086, 0.643], ["Ti", 0.2252, 0.2527, 0.7242], ["O", 0.7726, 0.5026, 0.642], ["O", 0.2551, 0.9818, 0.6964], ["O", 0.9877, 0.8408, 0.7078]]}, "structure_after_r2scan": {"lattice_angstrom": [[9.228, 5.328, 0.0], [-9.228, 5.328, 0.0], [0.0, 0.0, 47.996]], "sites_fractional": [["Si", 0.9942, 0.5023, 0.5709], ["Si", 0.1677, 0.8346, 0.5676], ["Si", 0.0045, 0.004, 0.573], ["Si", 0.1638, 0.3375, 0.5713], ["Si", 0.3362, 0.6658, 0.5711], ["Si", 0.3339, 0.1633, 0.5697], ["Si", 0.4988, 0.503, 0.5723], ["Si", 0.6652, 0.8327, 0.5717], ["Si", 0.4965, 0.9965, 0.5687], ["Si", 0.6616, 0.3269, 0.5715], ["Si", 0.833, 0.6663, 0.5698], ["Si", 0.835, 0.1729, 0.5714], ["C", 0.1661, 0.6652, 0.5585], ["C", 0.3331, 0.9997, 0.5552], ["C", 0.1679, 0.1689, 0.559], ["C", 0.3328, 0.4994, 0.5578], ["C", 0.5002, 0.833, 0.5573], ["C", 0.4985, 0.3343, 0.5591], ["C", 0.6673, 0.6674, 0.5582], ["C", 0.8355, 0.0022, 0.5602], ["C", 0.6646, 0.1635, 0.5577], ["C", 0.8282, 0.4975, 0.5577], ["C", 0.9996, 0.8354, 0.5581], ["C", 0.9987, 0.3381, 0.5573], ["Si", 0.1666, 0.6654, 0.5186], ["Si", 0.3335, 0.0001, 0.5171], ["Si", 0.1668, 0.1671, 0.519], ["Si", 0.3332, 0.4997, 0.5187], ["Si", 0.5002, 0.8331, 0.5183], ["Si", 0.4996, 0.3339, 0.519], ["Si", 0.6665, 0.6665, 0.5188], ["Si", 0.8338, 0.0003, 0.5195], ["Si", 0.6665, 0.1659, 0.5185], ["Si", 0.8319, 0.4987, 0.5185], ["Si", 0.9996, 0.8343, 0.5184], ["Si", 0.9998, 0.3347, 0.5185], ["C", 0.1667, 0.5, 0.5055], ["C", 0.3333, 0.8333, 0.5055], ["C", 0.1667, 1.0, 0.5055], ["C", 0.3333, 0.3333, 0.5055], ["C", 0.5, 0.6667, 0.5055], ["C", 0.5, 0.1667, 0.5055], ["C", 0.6667, 0.5, 0.5055], ["C", 0.8333, 0.8333, 0.5055], ["C", 0.6667, 1.0, 0.5055], ["C", 0.8333, 0.3333, 0.5055], ["C", 0.0, 0.6667, 0.5055], ["C", 0.0, 0.1667, 0.5055], ["Si", 0.1667, 0.5, 0.466], ["Si", 0.3333, 0.8333, 0.466], ["Si", 0.1667, 1.0, 0.466], ["Si", 0.3333, 0.3333, 0.466], ["Si", 0.5, 0.6667, 0.466], ["Si", 0.5, 0.1667, 0.466], ["Si", 0.6667, 0.5, 0.466], ["Si", 0.8333, 0.8333, 0.466], ["Si", 0.6667, 1.0, 0.466], ["Si", 0.8333, 0.3333, 0.466], ["Si", 0.0, 0.6667, 0.466], ["Si", 0.0, 0.1667, 0.466], ["C", 0.1667, 0.6667, 0.4529], ["C", 0.3333, 0.0, 0.4529], ["C", 0.1667, 0.1667, 0.4529], ["C", 0.3333, 0.5, 0.4529], ["C", 0.5, 0.8333, 0.4529], ["C", 0.5, 0.3333, 0.4529], ["C", 0.6667, 0.6667, 0.4529], ["C", 0.8333, 0.0, 0.4529], ["C", 0.6667, 0.1667, 0.4529], ["C", 0.8333, 0.5, 0.4529], ["C", 0.0, 0.8333, 0.4529], ["C", 0.0, 0.3333, 0.4529], ["Si", 0.1667, 0.6667, 0.4136], ["Si", 0.3333, 0.0, 0.4136], ["Si", 0.1667, 0.1667, 0.4136], ["Si", 0.3333, 0.5, 0.4136], ["Si", 0.5, 0.8333, 0.4136], ["Si", 0.5, 0.3333, 0.4136], ["Si", 0.6667, 0.6667, 0.4136], ["Si", 0.8333, 0.0, 0.4136], ["Si", 0.6667, 0.1667, 0.4136], ["Si", 0.8333, 0.5, 0.4136], ["Si", 0.0, 0.8333, 0.4136], ["Si", 0.0, 0.3333, 0.4136], ["C", 1.0, 0.5, 0.4006], ["C", 0.1667, 0.8333, 0.4006], ["C", 0.0, 0.0, 0.4006], ["C", 0.1667, 0.3333, 0.4006], ["C", 0.3333, 0.6667, 0.4006], ["C", 0.3333, 0.1667, 0.4006], ["C", 0.5, 0.5, 0.4006], ["C", 0.6667, 0.8333, 0.4006], ["C", 0.5, 1.0, 0.4006], ["C", 0.6667, 0.3333, 0.4006], ["C", 0.8333, 0.6667, 0.4006], ["C", 0.8333, 0.1667, 0.4006], ["Si", 1.0, 0.5, 0.3611], ["Si", 0.1667, 0.8333, 0.3611], ["Si", 0.0, 0.0, 0.3611], ["Si", 0.1667, 0.3333, 0.3611], ["Si", 0.3333, 0.6667, 0.3611], ["Si", 0.3333, 0.1667, 0.3611], ["Si", 0.5, 0.5, 0.3611], ["Si", 0.6667, 0.8333, 0.3611], ["Si", 0.5, 1.0, 0.3611], ["Si", 0.6667, 0.3333, 0.3611], ["Si", 0.8333, 0.6667, 0.3611], ["Si", 0.8333, 0.1667, 0.3611], ["C", 0.1667, 0.6667, 0.348], ["C", 0.3333, 0.0, 0.348], ["C", 0.1667, 0.1667, 0.348], ["C", 0.3333, 0.5, 0.348], ["C", 0.5, 0.8333, 0.348], ["C", 0.5, 0.3333, 0.348], ["C", 0.6667, 0.6667, 0.348], ["C", 0.8333, 0.0, 0.348], ["C", 0.6667, 0.1667, 0.348], ["C", 0.8333, 0.5, 0.348], ["C", 0.0, 0.8333, 0.348], ["C", 0.0, 0.3333, 0.348], ["H", 0.1667, 0.6667, 0.3257], ["H", 0.3333, 0.0, 0.3257], ["H", 0.1667, 0.1667, 0.3257], ["H", 0.3333, 0.5, 0.3257], ["H", 0.5, 0.8333, 0.3257], ["H", 0.5, 0.3333, 0.3257], ["H", 0.6667, 0.6667, 0.3257], ["H", 0.8333, 0.0, 0.3257], ["H", 0.6667, 0.1667, 0.3257], ["H", 0.8333, 0.5, 0.3257], ["H", 0.0, 0.8333, 0.3257], ["H", 0.0, 0.3333, 0.3257], ["Si", 0.0014, 0.5027, 0.0003], ["Si", 0.1698, 0.8358, 0.9988], ["Si", 0.9961, 0.9998, 0.9989], ["Si", 0.1615, 0.3304, 0.9979], ["Si", 0.3477, 0.6763, 0.9965], ["Si", 0.33, 0.16, 0.9989], ["Si", 0.4999, 0.4967, 0.0021], ["Si", 0.6728, 0.8332, 0.0022], ["Si", 0.4973, 0.0023, 0.9998], ["Si", 0.6655, 0.3323, 0.0027], ["Si", 0.8281, 0.6619, 0.0018], ["Si", 0.8318, 0.1651, 0.0012], ["C", 0.1732, 0.6685, 0.0108], ["C", 0.3316, 0.9984, 0.0142], ["C", 0.1656, 0.1664, 0.0117], ["C", 0.3326, 0.5009, 0.0103], ["C", 0.5047, 0.8375, 0.0126], ["C", 0.4964, 0.3289, 0.0139], ["C", 0.6641, 0.6624, 0.0151], ["C", 0.8349, 0.002, 0.0145], ["C", 0.6658, 0.1665, 0.0131], ["C", 0.8347, 0.4995, 0.0142], ["C", 0.998, 0.8312, 0.0114], ["C", 0.9994, 0.3348, 0.0128], ["Si", 0.1691, 0.6674, 0.0514], ["Si", 0.3328, 0.9996, 0.0525], ["Si", 0.1663, 0.1665, 0.0516], ["Si", 0.3326, 0.5003, 0.0515], ["Si", 0.5001, 0.834, 0.0521], ["Si", 0.4985, 0.3317, 0.0528], ["Si", 0.6663, 0.6658, 0.0534], ["Si", 0.834, 0.0007, 0.0529], ["Si", 0.6661, 0.1662, 0.0526], ["Si", 0.8338, 0.4999, 0.0531], ["Si", 0.9998, 0.8332, 0.0518], ["Si", 0.0, 0.3335, 0.0522], ["C", 0.1667, 0.5, 0.0655], ["C", 0.3333, 0.8333, 0.0655], ["C", 0.1667, 1.0, 0.0655], ["C", 0.3333, 0.3333, 0.0655], ["C", 0.5, 0.6667, 0.0655], ["C", 0.5, 0.1667, 0.0655], ["C", 0.6667, 0.5, 0.0655], ["C", 0.8333, 0.8333, 0.0655], ["C", 0.6667, 1.0, 0.0655], ["C", 0.8333, 0.3333, 0.0655], ["C", 0.0, 0.6667, 0.0655], ["C", 0.0, 0.1667, 0.0655], ["Si", 0.1667, 0.5, 0.1049], ["Si", 0.3333, 0.8333, 0.1049], ["Si", 0.1667, 1.0, 0.1049], ["Si", 0.3333, 0.3333, 0.1049], ["Si", 0.5, 0.6667, 0.1049], ["Si", 0.5, 0.1667, 0.1049], ["Si", 0.6667, 0.5, 0.1049], ["Si", 0.8333, 0.8333, 0.1049], ["Si", 0.6667, 1.0, 0.1049], ["Si", 0.8333, 0.3333, 0.1049], ["Si", 0.0, 0.6667, 0.1049], ["Si", 0.0, 0.1667, 0.1049], ["C", 0.1667, 0.6667, 0.1181], ["C", 0.3333, 0.0, 0.1181], ["C", 0.1667, 0.1667, 0.1181], ["C", 0.3333, 0.5, 0.1181], ["C", 0.5, 0.8333, 0.1181], ["C", 0.5, 0.3333, 0.1181], ["C", 0.6667, 0.6667, 0.1181], ["C", 0.8333, 0.0, 0.1181], ["C", 0.6667, 0.1667, 0.1181], ["C", 0.8333, 0.5, 0.1181], ["C", 0.0, 0.8333, 0.1181], ["C", 0.0, 0.3333, 0.1181], ["Si", 0.1667, 0.6667, 0.1574], ["Si", 0.3333, 0.0, 0.1574], ["Si", 0.1667, 0.1667, 0.1574], ["Si", 0.3333, 0.5, 0.1574], ["Si", 0.5, 0.8333, 0.1574], ["Si", 0.5, 0.3333, 0.1574], ["Si", 0.6667, 0.6667, 0.1574], ["Si", 0.8333, 0.0, 0.1574], ["Si", 0.6667, 0.1667, 0.1574], ["Si", 0.8333, 0.5, 0.1574], ["Si", 0.0, 0.8333, 0.1574], ["Si", 0.0, 0.3333, 0.1574], ["C", 1.0, 0.5, 0.1704], ["C", 0.1667, 0.8333, 0.1704], ["C", 0.0, 0.0, 0.1704], ["C", 0.1667, 0.3333, 0.1704], ["C", 0.3333, 0.6667, 0.1704], ["C", 0.3333, 0.1667, 0.1704], ["C", 0.5, 0.5, 0.1704], ["C", 0.6667, 0.8333, 0.1704], ["C", 0.5, 1.0, 0.1704], ["C", 0.6667, 0.3333, 0.1704], ["C", 0.8333, 0.6667, 0.1704], ["C", 0.8333, 0.1667, 0.1704], ["Si", 1.0, 0.5, 0.2098], ["Si", 0.1667, 0.8333, 0.2098], ["Si", 0.0, 0.0, 0.2098], ["Si", 0.1667, 0.3333, 0.2098], ["Si", 0.3333, 0.6667, 0.2098], ["Si", 0.3333, 0.1667, 0.2098], ["Si", 0.5, 0.5, 0.2098], ["Si", 0.6667, 0.8333, 0.2098], ["Si", 0.5, 1.0, 0.2098], ["Si", 0.6667, 0.3333, 0.2098], ["Si", 0.8333, 0.6667, 0.2098], ["Si", 0.8333, 0.1667, 0.2098], ["C", 0.1667, 0.6667, 0.223], ["C", 0.3333, 0.0, 0.223], ["C", 0.1667, 0.1667, 0.223], ["C", 0.3333, 0.5, 0.223], ["C", 0.5, 0.8333, 0.223], ["C", 0.5, 0.3333, 0.223], ["C", 0.6667, 0.6667, 0.223], ["C", 0.8333, 0.0, 0.223], ["C", 0.6667, 0.1667, 0.223], ["C", 0.8333, 0.5, 0.223], ["C", 0.0, 0.8333, 0.223], ["C", 0.0, 0.3333, 0.223], ["H", 0.1667, 0.6667, 0.2453], ["H", 0.3333, 0.0, 0.2453], ["H", 0.1667, 0.1667, 0.2453], ["H", 0.3333, 0.5, 0.2453], ["H", 0.5, 0.8333, 0.2453], ["H", 0.5, 0.3333, 0.2453], ["H", 0.6667, 0.6667, 0.2453], ["H", 0.8333, 0.0, 0.2453], ["H", 0.6667, 0.1667, 0.2453], ["H", 0.8333, 0.5, 0.2453], ["H", 0.0, 0.8333, 0.2453], ["H", 0.0, 0.3333, 0.2453], ["O", 0.3794, 0.8526, 0.9229], ["Ti", 0.972, 0.2418, 0.9412], ["O", 0.8493, 0.2068, 0.6045], ["O", 0.3851, 0.4053, 0.8961], ["O", 0.1332, 0.4708, 0.6516], ["O", 0.7787, 0.3602, 0.7376], ["O", 0.6619, 0.3518, 0.9679], ["O", 0.2485, 0.5157, 0.6966], ["O", 0.2296, 0.1932, 0.6418], ["O", 0.5194, 0.3543, 0.7606], ["O", 0.3626, 0.3077, 0.8045], ["Ti", 0.7287, 0.5739, 0.8629], ["O", 0.7511, 0.7182, 0.6902], ["O", 0.7978, 0.6879, 0.7408], ["O", 0.1883, 0.8531, 0.602], ["Ti", 0.9965, 0.2993, 0.6315], ["O", 0.9735, 0.5173, 0.6061], ["O", 0.5115, 0.6363, 0.7108], ["O", 0.5008, 0.5251, 0.6061], ["P", 0.591, 0.578, 0.691], ["O", 0.1289, 0.8799, 0.9105], ["O", 0.3112, 0.4232, 0.7359], ["O", 0.1719, 0.6893, 0.6814], ["P", 0.9764, 0.7625, 0.9084], ["O", 0.3582, 0.2201, 0.7057], ["O", 0.3429, 0.6789, 0.7408], ["P", 0.8527, 0.788, 0.7158], ["P", 0.6361, 0.9696, 0.6667], ["O", 0.6407, 0.8376, 0.6588], ["O", 0.5227, 0.49, 0.9674], ["Ti", 0.5018, 0.6731, 0.627], ["O", 0.6474, 0.3116, 0.8132], ["P", 0.8673, 0.0736, 0.7137], ["Ti", 0.4535, 0.0959, 0.6947], ["O", 0.1726, 0.587, 0.9267], ["P", 0.0216, 0.5283, 0.934], ["O", 0.1856, 0.8484, 0.9652], ["O", 0.3092, 0.961, 0.6459], ["O", 0.4232, 0.149, 0.9139], ["P", 0.7424, 0.4868, 0.8129], ["O", 0.4005, 0.7062, 0.9626], ["Ti", 0.1322, 0.8455, 0.6722], ["O", 0.9241, 0.3706, 0.9234], ["Ti", 0.695, 0.4792, 0.7463], ["O", 0.3775, 0.6867, 0.657], ["O", 0.0292, 0.1624, 0.7134], ["Ti", 0.5015, 0.3241, 0.9016], ["O", 0.7809, 0.5235, 0.782], ["O", 0.6461, 0.8163, 0.6053], ["O", 0.9104, 0.7054, 0.8791], ["P", 0.7013, 0.1981, 0.7441], ["O", 0.8495, 0.6668, 0.6043], ["O", 0.6484, 0.5457, 0.8244], ["O", 0.7898, 0.0642, 0.687], ["O", 0.4606, 0.9799, 0.6034], ["P", 0.3871, 0.2442, 0.78], ["P", 0.0797, 0.0769, 0.638], ["O", 0.6364, 0.389, 0.8733], ["O", 0.2584, 0.1616, 0.7595], ["P", 0.9039, 0.5918, 0.6252], ["O", 0.4842, 0.0112, 0.9663], ["O", 0.3527, 0.5842, 0.8647], ["O", 0.8651, 0.315, 0.6546], ["O", 0.9708, 0.1278, 0.6461], ["O", 0.136, 0.3225, 0.9641], ["O", 0.9177, 0.0916, 0.9193], ["P", 0.3496, 0.5723, 0.7232], ["O", 0.3387, 0.1242, 0.6036], ["O", 0.357, 0.6694, 0.6047], ["O", 0.5221, 0.9591, 0.6873], ["P", 0.6572, 0.4855, 0.9564], ["O", 0.0209, 0.7016, 0.6434], ["O", 0.8643, 0.7955, 0.9221], ["O", 0.5571, 0.1208, 0.7302], ["O", 0.6036, 0.6275, 0.8789], ["P", 0.3254, 0.9819, 0.6151], ["O", 0.8626, 0.5325, 0.8334], ["O", 0.4353, 0.6375, 0.9157], ["O", 0.7025, 0.8189, 0.9701], ["P", 0.5792, 0.1542, 0.802], ["O", 0.8242, 0.9181, 0.7249], ["P", 0.2307, 0.5965, 0.6697], ["O", 0.3283, 0.1398, 0.9654], ["O", 0.9777, 0.0001, 0.9653], ["O", 0.6212, 0.8795, 0.9285], ["O", 0.6157, 0.4732, 0.7092], ["O", 0.8066, 0.1368, 0.7367], ["Ti", 0.818, 0.9198, 0.9401], ["O", 0.1411, 0.3414, 0.6043], ["O", 0.6453, 0.4716, 0.9254], ["O", 0.9467, 0.6157, 0.9237], ["Ti", 0.6951, 0.2726, 0.6407], ["O", 0.5318, 0.5406, 0.6628], ["O", 0.6481, 0.3006, 0.6046], ["Ti", 0.3336, 0.9907, 0.9428], ["O", 0.6882, 0.1731, 0.776], ["O", 0.0424, 0.9441, 0.6568], ["P", 0.4367, 0.5663, 0.8864], ["O", 0.5652, 0.0432, 0.8208], ["O", 0.4363, 0.1256, 0.7864], ["P", 0.4591, 0.7765, 0.9325], ["O", 0.7932, 0.622, 0.9673], ["O", 0.0254, 0.0088, 0.6073], ["O", 0.9876, 0.5106, 0.9663], ["O", 0.8287, 0.1595, 0.967], ["O", 0.5583, 0.2238, 0.6688], ["O", 0.6518, 0.0681, 0.6432], ["Ti", 0.2352, 0.2311, 0.7256], ["O", 0.7773, 0.4878, 0.6425], ["O", 0.2677, 0.9565, 0.6971], ["O", 0.0032, 0.8362, 0.7073]]}, "definitions": "The barrier for holes is the channel's valence edge less the insulator's, and that for electrons is the insulator's conduction edge less the channel's. By our own rule, the glass's valence edge passes over one filled level for every 20 anions, which in oxides usually puts it 0.2 to 0.7 eV under the highest, and with nitrogen can put it further. Its conduction edge passes over up to as many empty levels that are spread over fewer than ten atoms.", "notes_on_the_results": {"known_limit": "Against 12 measured cases on GaN and SiC, ten of this method's conduction edges were within about 0.8 eV, as often high as low. MgO's was about 3 eV too low, and that of an oxide of Al and Ti 1.5 eV too high. So a change in the barrier for electrons between insulators was no better than predicting none. "}, "run_times": ["r²SCAN and HSE06 on the channel's crystal (8 atoms): 8 s on 16 vCPUs (Intel Xeon).", "melt, quench and vibrations of the glass with PET-MAD, 6 runs (109 atoms): 1,399 to 1,584 s each on 4 vCPUs (AMD EPYC, Intel Xeon).", "r²SCAN relaxation of the glass in the DFT code, 6 runs (109 atoms): 301 to 1,093 s each on 16 vCPUs (AMD EPYC, Intel Xeon).", "levels of the glass in the DFT code, once with HSE06 and twice with dielectric-dependent PBE0, 6 runs (109 atoms): 375 to 1,435 s each on 16 vCPUs (AMD EPYC, Intel Xeon).", "melt and quench of the insulator on the channel with PET-MAD, 10 runs (279 atoms): 791 to 1,833 s each on 16 vCPUs (AMD EPYC, Intel Xeon).", "r²SCAN relaxation of the stack in the DFT code, 10 runs (375 atoms): 263 to 806 s each on 16 vCPUs (AMD EPYC, Intel Xeon)."]}